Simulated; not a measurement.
{"property": "adsorption energy", "adsorbate": "EtOH", "adsorbate_name": "ethanol", "adsorbate_formula": "C2H6O", "surface": "bare TaC(100)", "series": ["Adsorption of water and the alcohols, ROH, on bare TaC(100), changing the group R", "Adsorption of EtOH on the bare (100) faces of cubic nitrides and carbides, changing the compound"], "definition": "The energy of the slab with one adsorbate, less those of the relaxed clean slab and the free adsorbate, so that a negative one means binding. It has no zero-point, thermal or spin–orbit term.", "method": "Plane-wave PAW DFT, with a dipole correction and Gaussian smearing of 0.2 eV, extrapolated to none. r²SCAN+rVV10 relaxed the slabs at a cutoff of 570 eV with a shifted 3×3 mesh, and their energies are single points with a shifted 4×4 mesh. rev-vdW-DF2 and vdW-DF2 each relaxed the lowest structure and its references again, with no search of its own (so a looser form may be lower in it) and with the slab scaled to its own lattice, at 510 eV (570 for vdW-DF2). The free adsorbate is in a box, at Γ with 0.01 eV of smearing, relaxed from a conformer that the learned potential OrbMol chose. The DFT code's cutoffs are the middle of a smooth edge, and its single points have its search for lower electronic states. The slab's runs have no spin.", "slab": "The slab was cut from the bulk crystal, with 4 atomic layers. The lowest 2 are held at the bulk's places. Its cell has 52 Ta and 52 C, and one adsorbate on one side, which is 0.78 per nm².", "search": "The learned potential PET-MAD with D3 and another learned potential proposed poses from 240 starts and 48 further moves. DFT took a few steps in 10 trials, and went on to relax 4. The search was for the whole molecule, and didn't look for its reactions, whose products may lie much lower. Starts were put in contact, so a barrier may lie between the gas and a structure here.", "known_errors": "Against 5 measured energies of small molecules on RuO₂, IrO₂ and TiN, r²SCAN+rVV10 failed our check. It missed them by 0.47 eV on average (41% of their mean), mostly binding too strongly. The other methods' errors in the energies were 31% in rev-vdW-DF2, 17% in vdW-DF2 and 36% in RPBE. Against the RPA on its own structures, on Cu, Ru, Mo and TiN, r²SCAN+rVV10 bound molecules more strongly by 0.42 eV on average (44%, in 38 cases), and atoms and radicals by 0.45 eV (12%, in 17). rev-vdW-DF2 did so by 21% and 13%. In 70 random cases, two searches that were at least as thorough as this one differed by over 0.05 eV in five (by up to 1.2 eV, or about 50%), and in a sixth only one of them found a minimum with the molecule whole. So a lower structure is missed in a few per cent or more. In 25 cases, 1.3 to 2 times the area moved the energy by 0.02 eV on average (1%), and 0.19 at most. On ten metallic faces two more held layers moved CO's and O's energies by 0.06 eV on average (2%), and by 0.13 at most.", "adsorption_energy_eV": {"r²SCAN+rVV10": -1.05, "rev-vdW-DF2": -0.92, "vdW-DF2": -0.8}, "agreement": "The 3 functionals agree on the sign. They span 0.25 eV, or 24% of r²SCAN+rVV10's value.", "log10_of_the_desorption_rate_per_s": {"about": "Only an estimate, which takes the binding energy for the barrier. Its prefactor of 1e16 per second is assumed, and could be off by two or three powers of ten. Each 0.1 eV of error in the energy is about another, and r²SCAN+rVV10 mostly binds too strongly, so the true rate is probably higher, and may lie outside the range. A reaction may come first.", "150 °C": {"r²SCAN+rVV10": 3, "range_over_the_functionals": [3, 6]}, "300 °C": {"r²SCAN+rVV10": 7, "range_over_the_functionals": [7, 9]}}, "in_r²SCAN+rVV10": {"geometry": {"about": "A bond here is a distance within 0.4 Å of the sum of two covalent radii, or 0.3 Å with H.", "binding": "Its O is bonded to 1 Ta of the surface.", "bonds_to_the_surface": {"adsorbate O (which had bonds to 1 C and 1 H) to surface Ta (which had 5 C among its neighbours)": {"ang": [2.29], "bond_index_ICOBI": [0.29]}}, "height_of_its_lowest_O_over_the_outermost_C_and_Ta_ang": 2.26, "its_most_changed_bonds_free_and_adsorbed_ang": {"C–O": [[1.426, 1.448]]}, "angles_free_and_adsorbed_deg": {"at its bonded O": [[108.3], [109.7]]}, "largest_move_in_the_slab_but_for_H_ang": {"Ta": 0.07}, "shortest_distance_to_its_periodic_images_ang": 8.76}, "parts_of_the_energy_eV": {"straining_the_slab": 0.08, "straining_the_adsorbate": 0.03, "joining_the_two_in_those_shapes": -1.16}, "rVV10's_term_within_the_whole_eV": -0.27, "bader_charges_e": {"net_on_the_adsorbate's_atoms": 0.0, "at_its_closest_bonds_before_and_after": {"adsorbate O (which had bonds to 1 C and 1 H)": [-1.11, -1.17], "surface Ta (which had 5 C among its neighbours)": [1.98, 2.09]}}, "dipole_of_the_free_adsorbate_debye": 1.54, "work_function_clean_and_covered_eV": [3.62, 2.99], "d_band_centre_of_the_clean_site_from_the_fermi_level_eV": {"Ta": 0.38}, "structure": {"about": "In Å, from the slab's nearest atom, with z along the outward normal.", "cell_ang": [[11.354, 0.0, 0.0], [0.0, 11.354, 0.0], [0.0, 0.0, 28.0]], "adsorbate": ["C 0.13 0.62 4.61", "C 0.47 0.92 3.17", "O -0.16 -0.04 2.29", "H 0.45 -0.39 4.88", "H -0.95 0.71 4.79", "H 0.63 1.33 5.27", "H 0.15 1.93 2.88", "H 1.53 0.82 2.97", "H -1.12 -0.04 2.43"], "nearest_atoms_of_the_slab": ["Ta 0.00 0.00 0.00", "C -2.20 -0.44 0.13", "C -0.45 2.19 0.10", "C 2.18 0.44 0.13", "C 0.43 -2.20 0.09", "Ta 1.74 2.63 -0.07", "Ta -2.64 1.76 -0.07", "Ta -1.76 -2.63 -0.07", "Ta -0.89 4.37 -0.07", "Ta 2.61 -1.76 -0.06"]}}, "as_the_other_functionals_relaxed_it": {"rev-vdW-DF2": {"lattice_longer_by_percent": 0.2, "bond_from_its_O_to_Ta_ang": 2.31}, "vdW-DF2": {"lattice_longer_by_percent": 2.3, "bond_from_its_O_to_Ta_ang": 2.38}}, "orbital_levels_from_the_vacuum_eV": {"about": "An empty level within 1.2 eV of the vacuum is left out.", "r²SCAN+rVV10": {"free_adsorbate": {"highest_filled": -6.51}}}, "runs_below": "They are those on the slab with its adsorbate, and any that ran out of memory. The references' had like inputs, and are left out with their warnings. The first steps were stopped after six on purpose, which the DFT code can call a failure.", "run_times": ["run in the DFT code that needed more memory, 13 runs: 198 to 785 s each on 8 vCPUs (AMD EPYC, Intel Xeon).", "relaxations with a learned potential, and not DFT (113 atoms): 16 s on one shared H100.", "search for poses with the learned potential PET-MAD-S 1.6.0 and D3 (113 atoms): 1,186 s on 16 vCPUs (AMD EPYC).", "r²SCAN+rVV10 first steps from several poses in the DFT code, 3 runs (113 atoms): 1,264 to 2,565 s each on 16 vCPUs (AMD EPYC).", "r²SCAN+rVV10 relaxation, 4 runs (113 atoms): 432 to 2,559 s each on 16 vCPUs (AMD EPYC, Intel Xeon).", "run in the DFT code that needed more memory, 2 runs: 801 to 1,118 s each on 16 vCPUs (AMD EPYC).", "r²SCAN+rVV10 single point (113 atoms): 695 s on 32 vCPUs (AMD EPYC).", "r²SCAN+rVV10 single point, 2 runs (113 atoms): 555 to 1,136 s each on 16 vCPUs (AMD EPYC, Intel Xeon).", "rev-vdW-DF2 relaxation (113 atoms): 1,017 s on 16 vCPUs (Intel Xeon).", "rev-vdW-DF2 single point (113 atoms): 441 s on 16 vCPUs (Intel Xeon).", "vdW-DF2 relaxation (113 atoms): 1,650 s on 16 vCPUs (Intel Xeon).", "vdW-DF2 single point (113 atoms): 550 s on 16 vCPUs (Intel Xeon)."]}